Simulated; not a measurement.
{"formula": "C22H14N2", "space_group": "P-1", "property": "relaxed structure and formation energy", "method": {"name": "r²SCAN+rVV10", "program": "dft", "known_error": "On molecular and organic crystals with hydrogen in our tests, none with a Hubbard U, it put 14 formation energies 0.1 eV per atom below their measured enthalpies, and made volumes 5% too small, on average. Its competing phases and elements may have used any of our builds. Put on one zero, their energies agreed within 0.13 meV per atom in nine of ten, but about one magnetic run in fifty ended in another state."}, "notes": ["The hull is built from a list of measured and predicted phases of these elements, in the same method. Most of those were relaxed by a learned potential and then loosely by DFT, which in a few left the potential's cell as it was.", "The formation energy leaves out zero-point energy, which matters with so much hydrogen.", "The cohesive energy is relative to free atoms, and not to free molecules.", "An organic compound can lie far above the hull and still keep, since its bonds change only over high barriers.", "The groups are judged by their atoms' distances, and leave out bonds to metals.", "A label such as C1 counts that element's sites, in the structure's order.", "The formation energy is relative to graphite, H₂ molecules and N₂ molecules.", "Our list of phases has no other structure of this formula, so none was compared.", "In a crystal of molecules, the gap in r²SCAN+rVV10 was typically 35 to 45% narrower than by G₀W₀ in our tests."], "structure": {"cell": {"a": 6.29, "b": 6.945, "c": 9.511, "alpha": 103.15, "beta": 99.68, "gamma": 91.79}, "sites": [["C", "2i", 0.0216, 0.4936, 0.3558], ["C", "2i", 0.0632, 1.0022, 0.3177], ["C", "2i", 0.0942, 0.0625, 0.8068], ["C", "2i", 0.1373, 0.7465, 0.0713], ["C", "2i", 0.1815, 0.5532, 0.6132], ["C", "2i", 0.2, 0.5454, 0.467], ["C", "2i", 0.2695, 0.9318, 0.3176], ["C", "2i", 0.3067, 0.8028, 0.189], ["C", "2i", 0.3643, 0.6137, 0.727], ["C", "2i", 0.4318, 0.9826, 0.4447], ["C", "2i", 0.479, 0.3299, 0.1776], ["H", "2i", 0.0399, 0.4874, 0.2437], ["H", "2i", 0.0271, 0.1038, 0.4138], ["H", "2i", 0.1634, 0.6442, 0.9721], ["H", "2i", 0.2547, 0.0085, 0.8091], ["H", "2i", 0.3555, 0.5808, 0.4413], ["H", "2i", 0.3369, 0.2808, 0.0938], ["H", "2i", 0.4627, 0.743, 0.1831], ["N", "2i", 0.0613, 0.1904, 0.9281]], "relaxed_in": "r²SCAN+rVV10", "before_relaxation": {"source": "a measured one from the Crystallography Open Database", "space_group": "P-1", "cell": {"a": 6.342, "b": 7.27, "c": 9.864, "alpha": 105.47, "beta": 100.35, "gamma": 91.67}, "sites": [["C", "2i", 0.0167, 0.4934, 0.3616], ["C", "2i", 0.0704, 0.9971, 0.315], ["C", "2i", 0.0833, 0.0657, 0.8086], ["C", "2i", 0.141, 0.7436, 0.0776], ["C", "2i", 0.1797, 0.5574, 0.6107], ["C", "2i", 0.1953, 0.5501, 0.4707], ["C", "2i", 0.2702, 0.9264, 0.3182], ["C", "2i", 0.3068, 0.7973, 0.1953], ["C", "2i", 0.3654, 0.6215, 0.7246], ["C", "2i", 0.4334, 0.9806, 0.4463], ["C", "2i", 0.482, 0.3228, 0.1836], ["H", "2i", 0.0291, 0.4891, 0.2663], ["H", "2i", 0.0394, 0.0876, 0.3967], ["H", "2i", 0.1675, 0.6539, 0.994], ["H", "2i", 0.2201, 0.0157, 0.8093], ["H", "2i", 0.3292, 0.5843, 0.4499], ["H", "2i", 0.3589, 0.2779, 0.1096], ["H", "2i", 0.4429, 0.7469, 0.1919], ["N", "2i", 0.0527, 0.1917, 0.9271]]}}, "values": {"formation_energy_eV_per_atom": 0.211, "energy_above_hull_meV_per_atom": 356, "cohesive_energy_eV_per_atom": 5.36, "band_gap_eV": 2.53, "gap_is_direct": false, "least_direct_gap_eV": 2.56, "density_g_per_cm3": 1.28, "volume_Å3_per_atom": 10.47, "magnetic_order": "none", "covalent_groups_of_non_metals_per_formula_unit": {"C10H6": 1, "C12H8N2": 1}, "dimensions_of_bonding": 0, "is_polar": false, "nearest_neighbours_Å": {"C–H": 1.08, "C–C": 1.21, "C–N": 1.34}, "neighbours": {"C1, C2, C6 and C8": "1 H at 1.08 Å and 2 C at 1.38 to 1.40 Å (C–C–C 119 to 121°)", "C3 and C4": "1 H at 1.08 to 1.09 Å, 1 N at 1.34 Å and 1 C at 1.38 to 1.39 Å (N–C–C 124°)", "C5 and C7": "3 C at 1.40 to 1.42 Å", "C9 and C10": "2 C (1 at 1.21 and 1 at 1.41 to 1.42 Å) (177 to 178° apart)", "C11": "1 H at 1.08 Å and 1 C at 1.21 Å", "H1, H2, H3, H4, H5, H6 and H7": "1 C at 1.08 to 1.09 Å", "N": "2 C at 1.34 Å (117° apart)"}, "lowest_mixture_of_other_formulas": [{"formula": "C", "share_of_atoms": 0.526}, {"formula": "CH4", "space_group": "I-43m", "share_of_atoms": 0.263, "formation_energy_eV_per_atom": -0.258, "structure_is_from": "the Materials Project"}, {"formula": "NH3", "space_group": "P2_13", "share_of_atoms": 0.21, "formation_energy_eV_per_atom": -0.365, "structure_is_from": "the Materials Project"}], "energy_above_that_mixture_meV_per_atom": 356}, "measured": ["Measured at 173 K: a = 6.342 Å, b = 7.270 Å, c = 9.864 Å, α = 105.47°, β = 100.35° and γ = 91.67° (Bosch, Crystal Growth & Design, 2010; COD 4501921). The relaxed volume is 7.4% smaller. In the measured cell, the relaxed fractional coordinates put every atom but H within 0.09 Å of its measured place, and every H within 0.25 Å. A measured place of H is often rough, above all where it was found with X-rays, which hardly see H and put it too near the atom that it is bonded to. One C atom's nearest C in the measured crystal lies at 1.18 Å, and in the relaxed one those two lie 1.21 Å apart. Either the calculation or the measurement may be at fault, since published coordinates are often much less sure than the cell.", "Measured: volume 11.31 Å³/atom (173 K, diffraction)."], "notes_on_the_results": {"notes": ["DFT reaches this structure both by itself and after a learned potential has taken the relaxation's first steps. No distortion of lower symmetry was looked for, except any that an order of spins or orbitals brings, so the crystal may be unstable against one.", "Its volume ends 7% smaller than in the measured structure from which it began. The calculation leaves out thermal and zero-point expansion.", "The strongest bonds, judged by their lengths, form separate C₁₂H₈N₂ and C₁₀H₆ groups, and the shortest contact between those is H–N at 2.11 Å. Between atoms other than H it is C–N at 3.19 Å.", "No moments survive from a start with parallel spins.", "The band gap is indirect, from the zone-boundary point k = (0.5, 0, −0.5) to the zone-boundary point k = (0.5, 0, 0). The least direct gap lies at the zone-boundary point k = (0.5, 0, 0). Here k is in the reciprocal axes of the conventional cell."]}, "run_times": {"relaxation_and_ground_state": ["The learned potential PET-MAD, first guess at the structure, which DFT may not use (38 atoms): 27 s on 4 vCPUs (AMD EPYC).", "r²SCAN+rVV10 single point, 2 runs (38 atoms, 24 k-points, spin-polarised): 10 to 11 s each on 16 vCPUs (AMD EPYC).", "r²SCAN+rVV10 relaxation, 4 runs (38 atoms): from 9 s (30 k-points, 2 steps) to 22 s (24 k-points, 13 steps) on 16 vCPUs (AMD EPYC), summing to 65 s.", "r²SCAN+rVV10 single point with band energies, 2 runs (38 atoms, 30 k-points): 8 s (bands at 14 k-points) and 14 s (bands at 106 k-points) on 16 vCPUs (AMD EPYC).", "Together these used 31 vCPU-minutes."]}}